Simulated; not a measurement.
{"formula": "Ca4Cu", "space_group": "C2/m", "property": "Bader charges", "method": {"name": "r²SCAN, with Bader's analysis of an all-electron density by linearised augmented plane waves (LAPW), on the structure that was relaxed by PAW", "program": "The DFT code, after a first analysis in the DFT code", "known_error": "LAPW is used since a first analysis by PAW showed a very flat density between the atoms. There a small change of the density can create, remove or multiply the electrons outside the atoms, and the DFT code warns that even a small error or strain can change an atom's charge by over 1 e. We give no figure for LAPW's own error, and these values are for one functional, one volume and one k-mesh, and for its default basis. A larger basis can still change or remove a faint maximum."}, "notes": ["Sites are numbered by element in the order of the structure's list, and are given only where an element's atoms differ by 0.05 e or more.", "A Bader charge is not an oxidation state: in a salt it's usually smaller, and in an alloy it also counts how the atoms share the space.", "Our own script averages the atoms' charges, and gives any maximum of the density on a bond between two like atoms of a non-metal or metalloid to those atoms.", "Electrons between the atoms, as in an electride, count as an atom's unless the density has a maximum there."], "structure": {"cell": {"a": 15.959, "b": 6.444, "c": 7.35, "beta": 112.25}, "sites": [["Ca", "4i", 0.0687, 0, 0.3566], ["Ca", "4i", 0.1625, 0, 0.9927], ["Ca", "4i", 0.3215, 0, 0.6913], ["Ca", "4i", 0.4138, 0, 0.2598], ["Cu", "4g", 0, 0.3075, 0]], "relaxed_in": "r²SCAN", "starting_structure": "a calculated one from the Alexandria database"}, "values": {"mean_charges_e": {"Ca": 0.73, "Cu": -2.62}, "charges_of_unlike_sites_e": {"Ca1": 0.38, "Ca2": 0.64, "Ca3": 0.99, "Ca4": 0.9}, "mean_basin_volumes_Å3": {"Ca": 29.2, "Cu": 52.8}, "electrons_outside_the_atoms_per_formula_unit": 0.29}, "ground_state": {"method": "r²SCAN", "program": "dft", "energy_above_hull_meV_per_atom": null, "magnetic_order": null}, "notes_on_the_results": {"notes": ["The density has maxima away from the nuclei, whose 0.29 electrons per formula unit belong to no atom.", "Those maxima are faint: on the way to a nearby nucleus the density falls by at most 0.073%. The charges of a formula unit's atoms add up to the electrons outside the atoms, and so depend on them too.", "Without the faint maxima, the charge of one of Ca's sites would be about 0.27 e lower, by a rough estimate that shares each maximum equally among its nearest atoms.", "A run by PAW on the same build, with a cutoff of 700 eV, has 0.27 electrons per formula unit outside the atoms, and the same charges within 0.03 e.", "The basins leave out 3% of the cell, where the density is under 0.001 electrons per bohr³ or belongs to no atom."]}, "run_times": {"this_property": ["r²SCAN single point with Bader charges (10 atoms, 300 k-points): 15 s on 16 vCPUs (AMD EPYC).", "r²SCAN all-electron LAPW single point with Bader charges (10 atoms, 300 k-points): 9.2 min on 4 vCPUs (Intel Xeon).", "r²SCAN single point with Bader charges (10 atoms, 300 k-points, 700 eV cutoff): 85 s on 4 vCPUs (Intel Xeon).", "Together these used 46 vCPU-minutes."]}}